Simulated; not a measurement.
{"formula": "Na2TlPuCl6", "space_group": "R3", "property": "relaxed structure and formation energy", "method": {"name": "r²SCAN+rVV10", "program": "dft", "known_error": "On compounds of Pa to Cm in our tests, with or without rVV10, it missed over 50 measured formation enthalpies by 0.07 to 0.08 eV per atom and 147 volumes by 2.2% on average."}, "notes": ["A learned potential took the relaxation's first steps, and DFT finished it. No distortion of lower symmetry was looked for, except any that an order of spins or orbitals brings, so the crystal may be unstable against one.", "The values with spin–orbit coupling rest on a further run, with no atom moved and the spins started along c. All the others leave it out. With Pa to Cm we haven't tested the coupling's effect on the formation energy against measurement, and it can differ much between functionals and between programs.", "The hull is built from a list of measured and predicted phases of these elements, in the same method. Most of those were relaxed by a learned potential and then loosely by DFT, which in a few left the potential's cell as it was.", "In our tests the cohesive energies of Th to Cm missed by up to 1 eV per atom.", "Without spin–orbit coupling, which lowers free atoms of Tl, Pb, Bi and Po, the cohesive energy is too high.", "The density takes Pu's mass number as 244.", "A label such as Na1 counts that element's sites, in the structure's order.", "The formation energy is relative to bcc Na, hcp Tl, distorted δ-Pu (not its usual form, antiferromagnetic in r²SCAN+rVV10, unlike the real metal) and Cl₂ molecules.", "Our list of phases has no other structure of this formula, so none was compared.", "A partly filled 5f shell has several states in r²SCAN, and a calculation can end in one that is up to 0.1 eV per atom above the lowest, with another gap and another ranking of the magnetic orders.", "The moments on plutonium are the spins alone, without the orbital moment, which opposes the spin and is usually as large or larger. The real moments on plutonium, and their order, may be quite different, or they may vanish. With five 5f electrons plutonium's real moment is about 1 μB at most, and with six it is zero, so a larger spin here doesn't mean a larger real moment.", "Plutonium has no stable isotope, so this crystal is radioactive.", "With spin–orbit coupling a gap in r²SCAN+rVV10 is usually too narrow, so it needn't be nearer the real one than the gap without.", "r²SCAN+rVV10 can choose the wrong magnetic order, or give one to a crystal that really has none."], "caution": "Some of these results are doubtful; see the notes after them.", "structure": {"cell": {"a": 7.144, "c": 19.136}, "sites": [["Na", "3a", 0, 0, 0], ["Na", "3a", 0, 0, 0.4844], ["Tl", "3a", 0, 0, 0.2063], ["Pu", "3a", 0, 0, 0.6823], ["Cl", "9b", -0.0086, 0.3354, 0.4169], ["Cl", "9b", 0.0179, 0.597, 0.2544]], "relaxed_in": "r²SCAN+rVV10", "before_relaxation": {"source": "a calculated one from the Alexandria database", "space_group": "R3", "cell": {"a": 7.26, "c": 19.989}, "sites": [["Na", "3a", 0, 0, 0], ["Na", "3a", 0, 0, 0.4866], ["Tl", "3a", 0, 0, 0.2009], ["Pu", "3a", 0, 0, 0.6828], ["Cl", "9b", 0.0021, 0.3456, 0.4183], ["Cl", "9b", 0.0265, 0.6128, 0.2593]]}}, "values": {"formation_energy_eV_per_atom": -2.068, "energy_above_hull_meV_per_atom": 56, "cohesive_energy_eV_per_atom": 3.69, "band_gap_eV": 1.13, "gap_is_direct": true, "least_direct_gap_eV": 1.13, "density_g_per_cm3": 4.16, "volume_Å3_per_atom": 28.2, "magnetic_order": "ferromagnetic", "kind_of_order_is_decided_in_this_method": false, "net_moment_μB_per_formula_unit": 5.0, "formation_energy_with_spin_orbit_eV_per_atom": -2.038, "band_gap_with_spin_orbit_eV": 0.98, "dimensions_of_bonding": 3, "is_polar": true, "nearest_neighbours_Å": {"Na–Cl": 2.72, "Pu–Cl": 2.73, "Tl–Cl": 3.09}, "neighbours": {"Na1": "6 Cl (3 at 2.72 and 3 at 2.81 Å) [NaCl₆ octahedron, angles 81 to 97°]", "Na2": "6 Cl (3 at 2.75 and 3 at 2.85 Å) [NaCl₆ octahedron, angles 77 to 100°]", "Tl": "6 Cl (3 at 3.09 and 3 at 3.30 Å) [TlCl₆ octahedron, angles 75 to 111°]", "Pu": "6 Cl (3 at 2.73 and 3 at 2.74 Å) [PuCl₆ octahedron, angles 81 to 99°]", "Cl1": "1 Pu at 2.74 Å, 2 Na at 2.75 and 2.81 Å and 1 Tl at 3.30 Å", "Cl2": "2 Na at 2.72 and 2.85 Å, 1 Pu at 2.73 Å and 1 Tl at 3.09 Å"}, "shortest_distances_of_other_pairs_Å": {"Na–Pu": 3.79, "Na–Tl": 3.95}, "lowest_mixture_of_other_formulas": [{"formula": "NaCl", "space_group": "Fm-3m", "share_of_atoms": 0.4, "formation_energy_eV_per_atom": -2.147, "structure_is_from": "the Materials Project"}, {"formula": "Tl2PuCl5", "space_group": "Pnma", "share_of_atoms": 0.4, "formation_energy_eV_per_atom": -1.904, "structure_is_from": "Alexandria"}, {"formula": "PuCl3", "space_group": "P6_3/m", "share_of_atoms": 0.2, "formation_energy_eV_per_atom": -2.514, "structure_is_from": "the Materials Project"}], "energy_above_that_mixture_meV_per_atom": 56}, "notes_on_the_results": {"notes": ["Through its 6 Cl, Na1 shares a face with 1 Tl, edges with 3 Pu, and corners with 6 Na (Na–Cl–Na 130 to 152°) and 3 Tl. Through its 6 Cl, Na2 shares a face with 1 Pu, edges with 3 Tl, and corners with 6 Na (Na–Cl–Na 130 to 152°) and 3 Pu. Through its 6 Cl, Tl shares a face with 1 Na, edges with 3 Na, and corners with 3 Na and 6 Pu. Through its 6 Cl, Pu shares a face with 1 Na, edges with 3 Na, and corners with 3 Na and 6 Tl.", "The magnetic order is undecided, since the lowest states are too close to rank with confidence.", "A distortion to a lower symmetry strains the crystal by up to 0.5% and shifts atoms by up to 0.05 Å, which is averaged out in the structure that is given. Before that averaging, Pu has 6 Cl (1 at 2.72, 3 at 2.73 and 2 at 2.75 Å).", "The band gap is direct, at the zone-boundary point k = (0, 0.5, 1). Both edges of the gap belong to the majority spin. r²SCAN puts the filled 5f levels of plutonium too high and the empty ones too low, so the real gap may be much wider than r²SCAN's, as it was by 1.5 to 2 eV in our tests of three dioxides. Here k is in the reciprocal axes of the conventional cell."]}, "run_times": {"relaxation_and_ground_state": ["The learned potential PET-OMat, first guess at the structure, which DFT may not use (10 atoms): 9 s on 4 vCPUs (Intel Xeon).", "r²SCAN+rVV10 single point, 3 runs (10 atoms, spin-polarised): from 30 s (50 k-points, light settings) to 1.9 min (50 k-points) on 4 vCPUs (Intel Xeon), summing to 3.0 min.", "r²SCAN+rVV10 single point, 6 runs (spin-polarised): from 15 s (20 atoms, 25 k-points, light settings) to 4.0 min (10 atoms, 168 k-points) on 16 vCPUs (Intel Xeon), summing to 9.4 min.", "r²SCAN+rVV10 relaxation, 5 runs (spin-polarised): from 67 s (10 atoms, 162 k-points, 2 steps) to 11 min (20 atoms, 72 k-points, 2 steps) on 16 vCPUs (Intel Xeon), summing to 33 min.", "r²SCAN+rVV10 single point with band energies, 3 runs (10 atoms, spin-polarised): from 1.7 min (3×3×3 k-mesh, bands at 18 k-points) to 4.7 min (168 k-points, bands at 114 k-points) on 16 vCPUs, summing to 8.8 min.", "r²SCAN+rVV10+SOC single point with band energies, 2 runs (10 atoms, 3×3×3 k-mesh): 4.1 min (bands at 18 k-points) and 15 min (with a search for the band edges over many further k-points) on 16 vCPUs (Intel Xeon).", "Together these used 19 vCPU-hours."]}}